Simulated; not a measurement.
{"formula": "FeSnF4", "space_group": "P2_1/c", "property": "Bader charges", "method": {"name": "r²SCAN+U (U = 2.5 eV on Fe), with Bader's analysis of the density", "program": "our DFT code", "known_error": "In our tests on over 100 crystals, our DFT code's and VASP's mean charges of an element differed by 0.01 e in the median, and by about 0.3 e at most, in perchlorates, where our DFT code's match a calculation with all the electrons."}, "notes": ["A Bader charge is not an oxidation state: in a salt it's usually smaller, and in an alloy it also counts how the atoms share the space.", "Our own script averages the atoms' charges, and gives any maximum of the density on a bond between two like atoms of a non-metal or metalloid to those atoms.", "The values leave out spin–orbit coupling.", "The remaining notes are on the crystal's structure and ground state.", "In our tests on five chlorides and bromides, the gap in r²SCAN with a U was up to 1.5 eV too narrow. We have tested no fluoride, whose gap may be several eV too narrow.", "r²SCAN+U can choose the wrong magnetic order, or give one to a crystal that really has none."], "caution": "The crystal's structure or ground state is in some doubt; see the notes after the results.", "structure": {"cell": {"a": 5.449, "b": 5.648, "c": 5.479, "beta": 92.49}, "sites": [["Fe", "2a", 0, 0, 0], ["Sn", "2d", 0.5, 0, 0.5], ["F", "4e", 0.1512, 0.1925, 0.7052], ["F", "4e", 0.3171, 0.6431, 0.6147]], "relaxed_in": "r²SCAN+U (U = 2.5 eV on Fe)", "starting_structure": "a calculated one from the Alexandria database"}, "values": {"mean_charges_e": {"Fe": 1.6, "Sn": 1.68, "F": -0.82}, "mean_basin_volumes_Å3": {"Fe": 10.2, "Sn": 18.7, "F": 13.8}}, "ground_state": {"method": "r²SCAN+U", "program": "our DFT code", "energy_above_hull_meV_per_atom": 102, "magnetic_order": "antiferromagnetic"}, "notes_on_the_results": {"notes": ["The remaining notes are on the crystal's structure and ground state.", "Another structure of this formula, one from Alexandria in space group P-1, lies 84 meV per atom below the crystal."]}, "run_times": {"this_property": ["Our DFT code, r²SCAN+U single point with Bader charges (12 atoms, 250 k-points, spin-polarised): 36 s on 16 vCPUs (Intel Xeon)."]}}